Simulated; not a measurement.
{"formula": "RbCdMnCl5", "space_group": "C2/c", "property": "magnetic ground state among collinear orders", "method": {"name": "r²SCAN+U+rVV10 (U = 1.7 eV on Mn)", "program": "dft", "known_error": "On oxides and halides with a U in our tests, it told rightly whether a magnet has a net moment or is an antiferromagnet in 158 of 184, missed measured ordered moments by 0.3 μB on average, and gave an order to 10 of 11 that really have none. Its competing phases and elements may have used any of our builds. Put on one zero, their energies agreed within 0.13 meV per atom in nine of ten, but about one magnetic run in fifty ended in another state."}, "notes": ["The moments are spins alone, and a site's is that within a sphere whose radius is about 0.4 of its atom's shortest bond.", "In our tests on five chlorides and bromides, the gap in r²SCAN with a U was up to 1.5 eV too narrow."], "caution": "Some of these results are doubtful; see the notes after them.", "structure": {"cell": {"a": 8.716, "b": 11.975, "c": 9.292, "beta": 111.07}, "sites": [["Rb", "4e", 0, 0.3485, 0.25], ["Cd", "4a", 0, 0, 0], ["Mn", "4e", 0, 0.6856, 0.25], ["Cl", "4e", 0, 0.0794, 0.25], ["Cl", "8f", 0.1154, 0.2022, 0.606], ["Cl", "8f", 0.1864, 0.4281, 0.9466]], "relaxed_in": "r²SCAN+U+rVV10 (U = 1.7 eV on Mn)", "starting_structure": "a calculated one from the Alexandria database"}, "values": {"magnetic_order": "antiferromagnetic", "kind_of_order_is_decided_in_this_method": true, "net_moment_μB_per_formula_unit": 0.0, "site_moments_μB": {"Mn": [4.33, -4.33]}, "list_of_orders": [{"order": "the ground state's order (spins opposed in all of the Mn–Mn pairs at 5.33 Å and none at 6.43 Å)", "energy_meV_per_magnetic_atom": -0.8}, {"order": "spins opposed in half of the Mn–Mn pairs at 5.33 Å and half at 6.43 Å", "energy_meV_per_magnetic_atom": -0.7}, {"order": "spins opposed in none of the Mn–Mn pairs at 5.33 Å and all at 6.43 Å", "energy_meV_per_magnetic_atom": -0.6}, {"order": "spins opposed in all of the Mn–Mn pairs at 5.33 Å and half at 6.43 Å", "energy_meV_per_magnetic_atom": -0.5}, {"order": "parallel spins", "energy_meV_per_magnetic_atom": 0}]}, "ground_state": {"method": "r²SCAN+U+rVV10", "program": "dft", "energy_above_hull_meV_per_atom": 52}, "notes_on_the_results": {"notes": ["By their coarse meshes of k-points, the list's energies can be several meV off.", "The lowest orders that were compared lie within 1 meV per magnetic atom of each other, so in this method the crystal would order only below about 10 K, if at all, unless other pairs of spins couple more strongly.", "Spins are opposed in all of the Mn–Mn pairs at 5.33 Å and in none at 6.43 Å. The spins form alternating (100) layers, 4.1 Å apart.", "This is the lowest state found from ten collinear starts. The list's distances and energies, per Mn, are from rougher runs with fewer k-points, on the structure relaxed from parallel spins. With the full k-points, and relaxed only where that promised a gain, this state lies 0.8 meV per Mn below parallel spins. Relaxing this order promised next to no gain, so its structure is the one to which the parallel start relaxed. The list leaves out further states, from −0.5 up."]}}